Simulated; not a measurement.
{"formula": "Ag2Se", "space_group": "Pnma", "property": "orbital make-up of the electronic states", "method": {"name": "r²SCAN, with Löwdin's projections of the states", "program": "our DFT code", "known_error": "In our tests on 61 crystals, our DFT code and VASP agreed within 0.05 eV on a centre and 1 point on a share nine times in ten, but another choice of orbitals often changes a share by 10 to 60% of itself, and typically moves a centre by 0.1 eV, or by 0.3 for an early metal's d and 0.7 for a metal's p."}, "notes": ["Our DFT code projects the states on free atoms' orbitals, made orthogonal by Löwdin's method, and our own script averages over energy, so counts and shares are approximate.", "A shell's centre is the mean energy of the middle 80% of its filled states, over all its element's atoms, and its marks are the means around their 10% and 90% points. Its count includes its share of the bonds, so a formally empty shell has one too.", "Energies are from the valence-band top, and states are counted down to −12 eV, or −17 for Se 4p. A shell may have gaps between its marks, so its centre is a mean and needn't be a level. Weight in a distant band can pull a mark far out, and the centre too.", "The shares of the highest filled and the lowest empty state are means over any states that are degenerate with them. Those within 0.3 eV can differ, since a flatter band nearby can outweigh that state.", "The rest of the states lies in shells that aren't named, such as most elements' outer s, or in no orbital, as between the atoms. Most metals' empty p shells aren't projected on, so their neighbours' counts and shares take in part of that weight.", "These states are calculated without spin–orbit coupling, which would split Se 4p.", "The remaining notes are on the crystal's structure and ground state.", "A crystal with this formula and space group has been made, but this one began from another, predicted structure, and needn't have the same arrangement of atoms.", "r²SCAN puts Cu's and Ag's filled d levels too high, so such a compound's gap is typically 0.6 to 1.1 eV too narrow, and can close."], "caution": "The crystal's structure or ground state is in some doubt; see the notes after the results.", "structure": {"cell": {"a": 7.161, "b": 4.887, "c": 6.993}, "sites": [["Ag", "4c", 0.0764, 0.25, 0.2988], ["Ag", "4c", 0.3901, 0.25, 0.5706], ["Se", "4c", 0.2823, 0.25, -0.0309]], "relaxed_in": "r²SCAN", "starting_structure": "a calculated one from the Materials Project"}, "values": {"filled_shells": {"Ag 4d": {"electrons_per_atom": 9.9, "centre_eV": -4.09, "lower_mark_eV": -5.3, "upper_mark_eV": -2.7}, "Se 4p": {"electrons_per_atom": 4.9, "centre_eV": -3.12, "lower_mark_eV": -5.7, "upper_mark_eV": -0.7}}, "shares_within_0.3_eV_of_the_valence_band_top_percent": {"Se 4p": 67, "Ag 4d": 28, "the rest": 5}, "shares_within_0.3_eV_of_the_conduction_band_bottom_percent": {"Se 4p": 47, "Ag 4d": 16, "the rest": 37}, "shares_of_the_highest_filled_state_percent": {"Se 4p": 70, "Ag 4d": 28, "the rest": 3}, "shares_of_the_lowest_empty_state_percent": {"Se 4p": 46, "Ag 4d": 19, "the rest": 34}}, "ground_state": {"method": "r²SCAN", "program": "our DFT code", "energy_above_hull_meV_per_atom": 9, "magnetic_order": "none"}, "notes_on_the_results": {"notes": ["The remaining notes are on the crystal's structure and ground state.", "The crystal's relaxation moved far from the starting structure.", "The crystal lies 9 meV per atom above another structure of this formula, a measured one (COD 2230972) in space group P2_12_12_1."]}, "run_times": {"this_property": ["Our DFT code, r²SCAN single point with density of states (12 atoms, 120 k-points, 768-point k-mesh for the density of states): 43 s on 16 vCPUs (Intel Xeon)."]}}